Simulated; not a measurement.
{"formula": "NbVO5", "space_group": "P4/nmm", "property": "spin–orbit splittings at the band edges", "method": {"name": "r²SCAN with spin–orbit coupling", "program": "dft", "known_error": "In our tests on 11 semiconductors with no atom heavier than tellurium, r²SCAN's split-off energies were typically 5% under the measured ones (in Carrier and Wei, arXiv:cond-mat/0403409), while its gaps are usually too narrow, and its spin splittings have had only one test against measurement (Sakano et al., arXiv:1205.3005)."}, "notes": ["The bands, and so the gap, were made self-consistent with spin–orbit coupling, with no atom moved.", "The crystal has an inversion, which with time reversal keeps every level twofold, so no band's spins are split.", "The remaining notes are on the crystal's structure and ground state.", "In our tests on thirteen oxides of pentavalent V, the gap in r²SCAN was from 13% narrower than the measured one to 30% wider, and more often wider."], "caution": "The crystal's structure or ground state is in some doubt; see the notes after the results.", "structure": {"origin_choice": 2, "cell": {"a": 6.763, "c": 4.1}, "sites": [["Nb", "2c", 0.25, 0.25, 0.3038], ["V", "2a", 0.75, 0.25, 0], ["O", "2c", 0.25, 0.25, 0.7348], ["O", "8i", 0.25, 0.5416, 0.2336]], "relaxed_in": "r²SCAN", "starting_structure": "a calculated one from the Materials Project"}, "values": {"r²SCAN_gap_without_the_coupling_eV": 2.1, "r²SCAN_gap_with_the_coupling_eV": 2.1, "valence_top_at": "Γ", "conduction_bottom_at": "Γ", "valence_spin_splitting_meV": 0, "valence_spin_splitting_coefficient_α_eV_Å": 0, "conduction_spin_splitting_meV": 0, "conduction_spin_splitting_coefficient_α_eV_Å": 0}, "ground_state": {"method": "r²SCAN", "program": "dft", "energy_above_hull_meV_per_atom": 8, "magnetic_order": "none"}, "notes_on_the_results": {"notes": ["Without the coupling, neither edge is a threefold level that lies clear of the other bands, so no split-off energy is given.", "The remaining notes are on the crystal's structure and ground state.", "The crystal lies 8 meV per atom above another structure of this formula, one from the Materials Project in space group P2_1/c."]}, "run_times": {"this_property": ["r²SCAN+SOC single point with band energies (14 atoms, 48 k-points, with a search for the band edges over many further k-points): 9 s on 16 vCPUs (AMD EPYC)."]}}